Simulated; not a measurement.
{"formula": "FeNi6As", "space_group": "P4/mmm", "property": "relaxed structure and formation energy", "method": {"name": "r²SCAN", "program": "dft", "known_error": "On magnetic metals in our tests, it missed measured formation enthalpies by 0.08 eV per atom and volumes by 2% on average. Its competing phases and elements may have used any of our builds. Put on one zero, their energies agreed within 0.13 meV per atom in nine of ten, but about one magnetic run in fifty ended in another state."}, "notes": ["A learned potential took the relaxation's first steps, and DFT finished it. No distortion of lower symmetry was looked for, except any that an order of spins or orbitals brings, so the crystal may be unstable against one.", "The hull is built from a list of measured and predicted phases of these elements, in the same method. Most of those were relaxed by a learned potential and then loosely by DFT, which in a few left the potential's cell as it was.", "In our tests the cohesive energies of 22 transition metals missed by 0.4 eV per atom on average, and a compound carries its elements' errors in proportion.", "The states at the Fermi level are averaged over about 0.1 eV.", "A label such as Ni1 counts that element's sites, in the structure's order.", "Our list of phases has no other structure of this formula, so none was compared.", "r²SCAN puts the magnetic metals Cr, Fe and Co too low in energy beside many of their compounds, so one that has been made can seem unstable, most of all where that element is among its competing phases. In our tests, the formation energies of CoSb, Co₂P, Zr₂Co, HfCo₂, FeGe, FeSi and Cr₃Si lay about 0.1 to 0.2 eV per atom above measured ones, but those of Pt's alloys with Cr or Fe (CrPt₃, FePt, FePt₃ and Fe₃Pt) lay about as far below.", "r²SCAN can give a metal moments that are too large, or that the real one lacks, and can choose the wrong order."], "caution": "Some of these results are doubtful; see the notes after them.", "structure": {"cell": {"a": 3.529, "c": 7.114}, "sites": [["Fe", "1a", 0, 0, 0], ["Ni", "1c", 0.5, 0.5, 0], ["Ni", "1d", 0.5, 0.5, 0.5], ["Ni", "4i", 0, 0.5, 0.2448], ["As", "1b", 0, 0, 0.5]], "relaxed_in": "r²SCAN", "before_relaxation": {"source": "a calculated one from the Alexandria database", "space_group": "P4/mmm", "cell": {"a": 3.566, "c": 7.152}, "sites": [["Fe", "1a", 0, 0, 0], ["Ni", "1c", 0.5, 0.5, 0], ["Ni", "1d", 0.5, 0.5, 0.5], ["Ni", "4i", 0, 0.5, 0.2455], ["As", "1b", 0, 0, 0.5]]}}, "values": {"formation_energy_eV_per_atom": -0.12, "energy_above_hull_meV_per_atom": 40, "cohesive_energy_eV_per_atom": 4.55, "band_gap_eV": 0.0, "states_at_fermi_level_per_eV_per_atom": 0.77, "unenhanced_sommerfeld_coefficient_mJ_per_K2_per_mol_of_atoms": 1.81, "density_g_per_cm3": 9.05, "volume_Å3_per_atom": 11.08, "magnetic_order": "ferromagnetic", "kind_of_order_is_decided_in_this_method": false, "net_moment_μB_per_formula_unit": 6.7, "dimensions_of_bonding": 3, "is_polar": false, "nearest_neighbours_Å": {"Fe–Ni": 2.48, "Ni–Ni": 2.48, "Ni–As": 2.5}, "neighbours": {"Fe": "12 Ni (8 at 2.48 and 4 at 2.50 Å) [cuboctahedron]", "Ni1": "8 Ni at 2.48 Å and 4 Fe at 2.50 Å [cuboctahedron]", "Ni2": "4 As at 2.50 Å and 8 Ni at 2.53 Å", "Ni3": "2 Fe at 2.48 Å, 8 Ni (2 at 2.48, 4 at 2.50 and 2 at 2.53 Å) and 2 As at 2.53 Å", "As": "12 Ni (4 at 2.50 and 8 at 2.53 Å) [AsNi₁₂ cuboctahedron]"}, "shortest_distances_of_other_pairs_Å": {"Fe–Fe": 3.53}, "lowest_mixture_of_other_formulas": [{"formula": "FeNi3", "space_group": "Pm-3m", "share_of_atoms": 0.44, "formation_energy_eV_per_atom": -0.13, "structure_is_from": "the Materials Project"}, {"formula": "Ni12As5", "space_group": "I4/m", "share_of_atoms": 0.425, "formation_energy_eV_per_atom": -0.224, "structure_is_by_analogy": true}, {"formula": "FeNi8", "space_group": "I4/mmm", "share_of_atoms": 0.135, "formation_energy_eV_per_atom": -0.06, "structure_is_from": "Alexandria"}], "energy_above_that_mixture_meV_per_atom": 40}, "notes_on_the_results": {"notes": ["Through its 4 As, Ni2 shares edges with 12 Ni, and corners with 20 Ni (Ni–As–Ni 120 to 180°). Through its 2 As, Ni3 shares edges with 3 Ni, and corners with 16 Ni (Ni–As–Ni 59 to 180°). That count leaves out Fe.", "The formation energy is relative to ferromagnetic bcc Fe, ferromagnetic fcc Ni and black As (not its usual form).", "The relaxed crystal is itself among the listed phases, one from Alexandria.", "The magnetic order is undecided, since the lowest states are too close to rank with confidence."]}, "run_times": {"relaxation_and_ground_state": ["The learned potential PET-OMat, first guess at the structure, which DFT may not use (8 atoms): 10 s on 4 vCPUs (AMD EPYC).", "r²SCAN single point, 9 runs: from 9 s (8 atoms, 486 k-points, light settings) to 41 s (16 atoms, 256 k-points, spin-polarised, light settings) on 4 vCPUs, summing to 3.4 min.", "r²SCAN single point, 5 runs (spin-polarised): from 24 s to 57 s (both of those: 16 atoms, 256 k-points, light settings) on 16 vCPUs, summing to 3.2 min.", "r²SCAN relaxation, 2 runs (spin-polarised): 11 s (8 atoms, 432 k-points, 6 steps) and 47 s (16 atoms, 484 k-points, 5 steps) on 16 vCPUs (AMD EPYC).", "r²SCAN single point with band energies (8 atoms, 968 k-points, bands at 242 k-points, spin-polarised): 22 s on 16 vCPUs (Intel Xeon).", "Together these used 86 vCPU-minutes."]}}